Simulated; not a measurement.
{"formula": "Ti3Si", "space_group": "P4_2/n", "property": "surface energy and work function", "of": {"face": "(1 0 0)", "termination": "Ti, with Si at 0.14 Å and Ti at 0.53 Å beneath it as cut"}, "method": {"name": "r²SCAN on a slab", "program": "dft", "known_error": "In our r²SCAN tests on four faces of Fe and Ni, work functions were 0.25 to 1.0 eV too low, and Fe's mean surface energy matched measurement; other magnets' are untested."}, "notes": ["Those differ slightly, which adds to the error of any difference between the runs, and can by itself fail a check.", "The slab was started in the crystal's magnetic order, and no other was tried at the face.", "The surface stress is rough: in our test on one face of a metal, it went from 0.8 to 1.9 N/m with the mesh and the thickness.", "The moments are sizes, for each element's outermost atoms, however deep those lie. Each is within a sphere whose radius is about 0.4 of its atom's shortest bond, so a change in that bond at the face changes the value by that alone.", "The cut breaks 34.8 Ti–Ti (2.76 to 3.23 Å) and 15.5 Ti–Si (2.60 to 2.65 Å) bonds per nm², for the two new faces together.", "The slab is bare and stoichiometric. A learned potential (PET-OMat) chose its cut and starting positions, from which r²SCAN relaxed it. A reconstruction may have been missed, and no other thickness was tried.", "The remaining notes are on the crystal's structure and ground state.", "r²SCAN can give a metal moments that are too large, or that the real one lacks, and can choose the wrong order."], "values": {"surface_energy_J_per_m2": 2.08, "work_function_eV": 3.86, "tensile_surface_stress_averaged_over_directions_N_per_m": 1.1, "outer_atoms_move_out_from_slab_middle_A": {"Ti": -0.17}, "moment_within_spheres_of_topmost_atoms_μB": {"Ti": 1.03}, "their_moment_within_spheres_in_the_crystal_μB": {"Ti": 0.17}}, "structure": {"origin_choice": 2, "cell": {"a": 10.14, "c": 5.095}, "sites": [["Ti", "8g", 0.0334, 0.5704, 0.2464], ["Ti", "8g", 0.1068, 0.2203, 0.0289], ["Ti", "8g", 0.1414, 0.6677, 0.7167], ["Si", "8g", 0.0456, 0.2063, 0.536]], "relaxed_in": "r²SCAN", "starting_structure": "a calculated one from the Materials Project", "slab": {"atoms": 64, "thickness_A": 20.3, "surface_cell": {"a": 5.09, "b": 10.14, "gamma": 90.0}}}, "ground_state": {"method": "r²SCAN", "program": "dft", "energy_above_hull_meV_per_atom": 8, "magnetic_order": "antiferromagnetic"}, "run_times": {"this_property": ["The learned potential PET-OMat, first guess at the structure, which DFT may not use (32 atoms): 10 s on 4 vCPUs (AMD EPYC).", "The learned potential PET-OMat, screening and relaxations of candidate slabs, 4 runs: from 47 s (at most 96 atoms, 1 face) to 2.6 min (at most 96 atoms, 8 faces) on 16 vCPUs (AMD EPYC), summing to 7.2 min.", "r²SCAN relaxation in a fixed cell (64 atoms, 24 k-points, spin-polarised, cell with vacuum, 5 steps): 6.4 min on 16 vCPUs (AMD EPYC).", "r²SCAN relaxation in a fixed cell, 2 runs (96 atoms, 16 k-points, spin-polarised, cell with vacuum): 7.5 min (5 steps) and 11 min (8 steps) on 32 vCPUs (AMD EPYC).", "r²SCAN single point, 7 runs (spin-polarised): from 3.6 min (32 atoms, 468 k-points) to 13 min (64 atoms, 66 k-points, cell with vacuum) on 16 vCPUs (AMD EPYC), summing to 56 min.", "r²SCAN relaxation in a fixed cell, with its SCF unconverged (64 atoms, 32 k-points, spin-polarised, cell with vacuum): 60 min on 16 vCPUs (AMD EPYC).", "r²SCAN relaxation in a fixed cell (64 atoms, 32 k-points, spin-polarised, cell with vacuum, 5 steps): 5.6 h on 32 vCPUs (Intel Xeon).", "Together these used 225 vCPU-hours.", "These runs were for 4 cuts of its faces together."]}}